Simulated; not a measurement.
{"formula": "AgSbS2", "space_group": "P2_1/m", "property": "spin–orbit splittings at the band edges", "method": {"name": "r²SCAN with spin–orbit coupling", "program": "dft", "known_error": "In our tests on 11 semiconductors with no atom heavier than tellurium, r²SCAN's split-off energies were typically 5% under the measured ones (in Carrier and Wei, arXiv:cond-mat/0403409), while its gaps are usually too narrow, and its spin splittings have had only one test against measurement (Sakano et al., arXiv:1205.3005)."}, "notes": ["The bands, and so the gap, were made self-consistent with spin–orbit coupling, with no atom moved.", "The crystal has an inversion, which with time reversal keeps every level twofold, so no band's spins are split.", "Coordinates of k are in the reciprocal axes of the conventional cell.", "The remaining notes are on the crystal's structure and ground state.", "r²SCAN+rVV10 puts Cu's and Ag's filled d levels too high, so such a compound's gap is typically 0.6 to 1.1 eV too narrow, and can close."], "caution": "The crystal's structure or ground state is in some doubt; see the notes after the results.", "values": {"r²SCAN_gap_without_the_coupling_eV": 1.03, "r²SCAN_gap_with_the_coupling_eV": 1.02, "valence_top_at": "near k = (0.15, 0, 0.46)", "conduction_bottom_at": "near k = (0, 0.44, 0.5)", "valence_spin_splitting_meV": 0, "valence_spin_splitting_coefficient_α_eV_Å": 0, "conduction_spin_splitting_meV": 0, "conduction_spin_splitting_coefficient_α_eV_Å": 0}, "measured": ["Measured on AgSbS2 (miargyrite, monoclinic, Cc): band gap 1.72 eV (powder, diffuse reflectance spectroscopy).", "Measured on AgSbS2 (phase not stated): band gap 1.73 eV."], "structure": {"cell": {"a": 7.788, "b": 3.852, "c": 6.059, "beta": 82.1}, "sites": [["Ag", "2e", -0.0506, 0.25, 0.1906], ["Sb", "2e", 0.5925, 0.25, 0.7108], ["S", "2e", 0.1879, 0.25, 0.4067], ["S", "2e", 0.6611, 0.25, 0.0929]], "relaxed_in": "r²SCAN+rVV10", "starting_structure": "a calculated one from the Alexandria database"}, "ground_state": {"method": "r²SCAN+rVV10", "program": "dft", "energy_above_hull_meV_per_atom": 45, "magnetic_order": "none"}, "notes_on_the_results": {"notes": ["Without the coupling, neither edge is a threefold level that lies clear of the other bands, so no split-off energy is given.", "The remaining notes are on the crystal's structure and ground state.", "The crystal's relaxation moved far from the starting structure.", "The crystal lies 45 meV per atom above another structure of this formula, a measured one (COD 9002733) in space group C2/c."]}, "run_times": {"this_property": ["r²SCAN single point, 2 runs (8 atoms): 9 s (60 k-points) and 14 s (210 k-points) on 4 vCPUs (Intel Xeon).", "r²SCAN single point with band energies, 5 runs (8 atoms, 60 k-points): from 12 s (bands at 34 k-points) to 19 s (bands at 118 k-points) on 4 vCPUs (Intel Xeon), summing to 75 s.", "r²SCAN+SOC single point with band energies (8 atoms, 60 k-points, with a search for the band edges over many further k-points): 21 s on 16 vCPUs (Intel Xeon).", "Together these used 12 vCPU-minutes."]}}